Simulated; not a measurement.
{"material": "amorphous Al₄₉Si₃₃B₁₈ oxynitride with 39% N", "family": "silicate glasses and oxynitrides", "design": {"base": "Al", "second": "Si", "second_percent": 33, "third": "B", "third_percent": 18, "fourth": null, "fourth_percent": 0, "nitrogen": 39}, "nominal_atomic_percent": {"Al": 20.47, "B": 7.52, "N": 22.7, "O": 35.51, "Si": 13.79}, "method": "One cell of this glass, which learned potentials quenched from the melt and DFT then relaxed. One cell's values scatter about the glass's. Springs kept the hot anions from pairing. So fast a quench leaves more disorder than a real glass has, and the composition may really crystallise or unmix. VASP then calculated the cells in r²SCAN+rVV10 at one k-point, without spin. A cell counts as relaxed if no force is over 0.15 eV/Å. A learned potential proposes how the ions follow a strain or a field, and directions in which it slides are pinned. That can leave one cell's modulus a fifth too high. The moduli are Voigt's averages, an upper bound. Neighbours are counted within 1.32 times the cation's usual distance to its three nearest anions, and their means are over the cations. The mean bond length averages each kind of bond's median. The formation energy is from the elements' crystals and molecules, whose runs had their own cutoff and k-meshes, with no correction. The electrons' responses are plain r²SCAN's. The spectrum is of independent electrons on a finer mesh, with the empty bands raised by HSE06's shift. Tauc's line is fitted where α is 30,000 to 200,000 per cm, and no gap is given where it ends well below the cells' lowest transitions. The index is at 633 nm, from ε∞ in a finite field, with that spectrum's dispersion.", "check_against_measurements": {"summary": "Against measurements on dense films and bulk glasses of oxides and oxynitrides, this method's mean error, and its root-mean-square error in a change, were: density 1% low and 5% (45 cases); Young's modulus 18% low and 21% (29 cases); index 1% high and 3% (34 cases); dielectric constant κ 3% low and 37% (76 cases); Tauc gap 13% low and 23% (31 cases, and 1 with no value). Over amorphous materials of all sorts, they were 1% high and 2% for 50 bond lengths, and 1% high and 13% for 53 coordination numbers. No formation energy or thermal conductivity was compared.", "properties": {"density": {"bar": "met", "least_change_taken_as_resolved": "12%"}, "Young's modulus": {"bar": "missed, with an error in a change of 21% (23% among films), against a bar of 11% and 64% for predicting no change", "least_change_taken_as_resolved": "26%"}, "refractive index": {"bar": "missed, with an error in a change of 4.1% among films, against a bar of 3.5% and 19% for predicting no change", "least_change_taken_as_resolved": "7%"}, "dielectric constant κ": {"bar": "missed, with an error in a change of 37% (45% among films), against a bar of 15% and 90% for predicting no change", "least_change_taken_as_resolved": "57%"}, "Tauc gap": {"bar": "missed, with an error in a change of 23%, against a bar of 9% and 39% for predicting no change", "least_change_taken_as_resolved": "26%"}, "mean bond length": {"bar": "missed, with an error in a change of 2.7% among films, against a bar of 2% and 22% for predicting no change", "least_change_taken_as_resolved": "4%"}, "mean coordination number": {"bar": "missed, with an error in a change of 13% (15% among films), against a bar of 10% and 69% for predicting no change", "least_change_taken_as_resolved": "17%"}}}, "caution": "Some of these results are doubtful; see the notes after them.", "atoms_in_the_cell": {"Al": 21, "B": 8, "N": 23, "O": 37, "Si": 14}, "density_g_per_cm3": 2.657, "youngs_modulus_gpa": 130.633, "mean_coordination": 3.93, "mean_bond_length_angstrom": 1.72, "formation_energy_ev_per_atom": -2.222, "static_dielectric_constant": 6.184, "refractive_index": 1.728, "tauc_gap_ev": 5.468, "bulk_modulus_gpa": 88.557, "shear_modulus_gpa": 52.08, "electronic_dielectric_constant": 2.924, "hse06_gap_between_levels_at_gamma_ev": 4.524, "failures": [], "structure_from_the_learned_potential": {"cubic_cell_side_angstrom": 10.72, "positions_angstrom": {"Al": [[10.087, 7.32, 6.286], [8.344, 10.019, 5.351], [7.535, 6.125, 9.677], [9.083, 8.93, 8.224], [5.826, 5.458, 0.878], [8.25, 2.69, 5.187], [3.001, 6.27, 10.203], [5.019, 2.045, 8.374], [4.241, 7.326, 2.239], [6.132, 0.726, 5.928], [4.634, 5.257, 8.399], [4.997, 9.793, 8.334], [9.308, 1.622, 9.154], [0.855, 8.717, 9.362], [6.467, 2.056, 0.522], [3.272, 2.95, 10.031], [7.069, 0.276, 9.071], [0.786, 0.566, 5.863], [5.256, 3.142, 3.846], [8.643, 6.381, 2.063], [3.83, 7.631, 7.145]], "B": [[5.252, 5.796, 5.569], [0.248, 2.303, 3.9], [2.893, 9.669, 6.239], [6.556, 6.713, 3.719], [5.074, 3.39, 6.033], [1.664, 0.132, 3.352], [0.972, 2.527, 10.536], [9.658, 1.501, 1.016]], "N": [[3.293, 9.847, 7.645], [7.695, 9.024, 1.077], [9.321, 4.725, 2.488], [5.137, 4.489, 5.092], [5.842, 9.927, 9.926], [1.03, 3.0, 2.946], [1.522, 7.326, 10.294], [1.188, 5.363, 1.477], [10.076, 2.931, 4.888], [9.886, 5.431, 6.465], [10.377, 2.011, 10.612], [5.161, 2.109, 5.375], [0.51, 0.882, 3.973], [6.024, 6.933, 5.066], [2.161, 2.472, 0.609], [8.79, 9.96, 3.55], [0.96, 1.148, 7.565], [1.235, 9.456, 3.434], [2.899, 8.346, 5.725], [8.311, 8.388, 6.493], [6.633, 0.504, 1.61], [5.891, 0.618, 7.723], [9.83, 7.35, 1.101]], "O": [[4.595, 6.041, 6.775], [7.643, 1.775, 9.865], [6.46, 9.734, 5.331], [2.411, 0.032, 5.577], [0.738, 5.161, 4.227], [7.256, 3.165, 3.706], [0.445, 7.578, 4.934], [8.705, 0.021, 8.41], [6.72, 3.731, 1.322], [5.088, 2.498, 10.147], [1.249, 3.772, 6.599], [4.179, 6.224, 0.821], [7.781, 3.689, 6.546], [9.959, 9.222, 9.939], [3.309, 1.618, 8.722], [10.692, 8.227, 7.782], [8.163, 7.771, 9.416], [1.313, 3.174, 9.282], [9.544, 0.181, 1.27], [4.967, 8.811, 1.662], [9.804, 2.98, 7.961], [3.402, 4.619, 9.527], [7.829, 6.986, 3.461], [2.845, 7.31, 3.251], [8.794, 2.239, 1.796], [8.51, 5.058, 8.806], [5.92, 5.464, 9.632], [2.647, 0.776, 2.715], [4.97, 3.576, 7.469], [7.462, 6.149, 0.726], [3.735, 6.949, 8.753], [10.201, 10.079, 5.641], [1.661, 10.246, 9.608], [5.672, 6.231, 2.728], [7.88, 1.027, 5.614], [3.987, 3.012, 2.619], [5.542, 8.38, 7.321]], "Si": [[2.289, 0.339, 8.393], [0.126, 4.399, 5.496], [8.109, 3.589, 2.342], [6.613, 8.231, 6.059], [0.382, 4.604, 2.7], [0.614, 6.705, 0.795], [8.141, 10.39, 2.031], [10.414, 10.03, 3.943], [1.892, 8.068, 4.32], [6.068, 9.68, 0.864], [8.904, 4.424, 7.421], [2.517, 2.369, 2.254], [0.763, 2.804, 7.796], [8.909, 8.374, 0.129]]}}, "structure_relaxed_by_dft": {"cubic_cell_side_angstrom": 10.701, "positions_angstrom": {"Al": [[10.064, 7.309, 6.28], [8.331, 10.006, 5.349], [7.52, 6.12, 9.671], [9.062, 8.921, 8.216], [5.823, 5.443, 0.89], [8.246, 2.689, 5.19], [3.003, 6.265, 10.184], [5.014, 2.048, 8.358], [4.236, 7.294, 2.243], [6.111, 0.721, 5.9], [4.627, 5.251, 8.379], [4.974, 9.775, 8.323], [9.283, 1.62, 9.148], [0.849, 8.708, 9.341], [6.431, 2.051, 0.535], [3.252, 2.956, 10.004], [7.044, 0.276, 9.062], [0.771, 0.589, 5.831], [5.261, 3.142, 3.823], [8.646, 6.368, 2.065], [3.813, 7.621, 7.13]], "B": [[5.22, 5.786, 5.548], [0.26, 2.296, 3.885], [2.873, 9.649, 6.207], [6.555, 6.697, 3.717], [5.034, 3.39, 6.008], [1.672, 0.116, 3.325], [0.967, 2.52, 10.527], [9.653, 1.49, 1.03]], "N": [[3.277, 9.831, 7.616], [7.667, 9.004, 1.08], [9.329, 4.715, 2.481], [5.091, 4.487, 5.058], [5.804, 9.92, 9.917], [1.059, 3.001, 2.948], [1.518, 7.315, 10.268], [1.201, 5.357, 1.463], [10.08, 2.92, 4.891], [9.874, 5.427, 6.457], [10.351, 2.013, 10.602], [5.146, 2.114, 5.352], [0.502, 0.872, 3.931], [6.01, 6.918, 5.055], [2.159, 2.446, 0.605], [8.768, 9.927, 3.549], [0.958, 1.153, 7.542], [1.234, 9.424, 3.414], [2.883, 8.321, 5.705], [8.294, 8.36, 6.489], [6.612, 0.502, 1.616], [5.875, 0.612, 7.703], [9.823, 7.351, 1.106]], "O": [[4.579, 6.029, 6.761], [7.622, 1.768, 9.869], [6.448, 9.71, 5.313], [2.388, 0.03, 5.538], [0.762, 5.163, 4.22], [7.255, 3.165, 3.716], [0.417, 7.578, 4.917], [8.68, 0.026, 8.388], [6.722, 3.716, 1.334], [5.07, 2.498, 10.134], [1.265, 3.788, 6.596], [4.179, 6.205, 0.822], [7.769, 3.688, 6.546], [9.934, 9.207, 9.916], [3.305, 1.62, 8.701], [10.673, 8.217, 7.765], [8.13, 7.767, 9.401], [1.317, 3.176, 9.267], [9.519, 0.163, 1.262], [4.951, 8.788, 1.683], [9.786, 2.975, 7.956], [3.387, 4.623, 9.501], [7.834, 6.963, 3.467], [2.839, 7.267, 3.248], [8.806, 2.211, 1.853], [8.51, 5.059, 8.809], [5.911, 5.452, 9.62], [2.665, 0.771, 2.712], [4.952, 3.577, 7.454], [7.463, 6.126, 0.736], [3.737, 6.953, 8.743], [10.175, 10.075, 5.632], [1.655, 10.238, 9.588], [5.671, 6.211, 2.722], [7.862, 1.029, 5.603], [4.01, 3.002, 2.58], [5.524, 8.372, 7.305]], "Si": [[2.283, 0.344, 8.368], [0.143, 4.402, 5.489], [8.116, 3.575, 2.351], [6.602, 8.212, 6.051], [0.406, 4.598, 2.695], [0.608, 6.684, 0.773], [8.117, 10.366, 2.037], [10.395, 10.001, 3.926], [1.88, 8.04, 4.304], [6.041, 9.66, 0.868], [8.895, 4.422, 7.421], [2.529, 2.36, 2.242], [0.77, 2.807, 7.782], [8.885, 8.366, 0.135]]}}, "notes_on_the_results": {"known_limit": "Over the 6 cells of amorphous Al₄₉Si₃₃B₁₈ oxynitride with 39% N, 7 of the 46 B atoms have only two neighbours. The learned potential's fast quench often leaves such atoms, so boron's coordination here, and the properties that depend on it, needn't be a real glass's."}, "run_times": ["melt and quench on the learned potential PET-MAD-S 1.6 (with VASP's single points, to correct its pressure), 6 runs (98 to 103 atoms): 6,692 to 10,998 s each on 4 vCPUs (AMD EPYC).", "r²SCAN+rVV10 relaxation in VASP, 6 runs (98 to 103 atoms): 268 to 531 s each on 16 vCPUs (AMD EPYC).", "r²SCAN response to a field in VASP, 4 runs (98 to 103 atoms): 541 to 1,052 s each on 16 vCPUs (AMD EPYC, Intel Xeon).", "r²SCAN+rVV10 force constants in VASP, 4 runs (98 to 103 atoms): 542 to 632 s each on 16 vCPUs (AMD EPYC).", "r²SCAN+rVV10 elastic constants in VASP, 6 runs (98 to 103 atoms): 479 to 754 s each on 16 vCPUs (AMD EPYC, Intel Xeon).", "HSE06 levels in VASP, 4 runs (98 to 103 atoms): 77 to 130 s each on 16 vCPUs (AMD EPYC, Intel Xeon).", "r²SCAN optical spectrum in VASP, 4 runs (98 to 103 atoms): 243 to 653 s each on 16 vCPUs (AMD EPYC)."]}